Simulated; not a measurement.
{"formula": "Rb4NaH5", "space_group": "R-3m", "property": "band gap", "method": {"name": "HSE06, without phonons or spin–orbit coupling, but for the values that name the coupling", "program": "dft", "known_error": "In our tests on 150 semiconductors to which it gave 1 to 4 eV, HSE06 missed the measured gap by 0.3 eV on average, and was up to about 1 eV too narrow in ionic ones."}, "notes": ["HSE06's band edges were sought on its k-mesh, at points where the ground state's bands lie at or near their edges, and where its own levels pointed to a narrower gap. So a place that symmetry doesn't fix is usually taken from those bands, and is only rough.", "Coordinates of k are in the reciprocal axes of the conventional cell."], "structure": {"cell": {"a": 4.061, "c": 50.68}, "sites": [["Rb", "6c", 0, 0, 0.2018], ["Rb", "6c", 0, 0, 0.3946], ["Na", "3a", 0, 0, 0], ["H", "3b", 0, 0, 0.5], ["H", "6c", 0, 0, 0.0964], ["H", "6c", 0, 0, 0.3076]], "relaxed_in": "r²SCAN", "starting_structure": "a calculated one from the Alexandria database"}, "values": {"band_gap_eV": 3.88, "gap_type": "indirect", "valence_top_at": "zone-boundary point k = (0, 0.5, 1)", "conduction_bottom_at": "zone-boundary point k = (0.5, 0, 0.5)", "least_direct_gap_eV": 3.94, "least_direct_gap_at": "near k = (0, 0.49, 0.07)", "band_gap_with_spin_orbit_eV": 3.88}, "ground_state": {"method": "r²SCAN", "program": "dft", "energy_above_hull_meV_per_atom": 39, "band_gap_eV": 3.32, "magnetic_order": "none"}, "notes_on_the_results": {"notes": ["At their nearest, the two edges' k-points lie 0.19 Å⁻¹ apart.", "Spin–orbit coupling doesn't change the gap in r²SCAN on this structure, and so is taken not to change HSE06's."]}, "run_times": {"this_property": ["HSE06 single point with band energies (10 atoms, 25 k-points, bands at 4 k-points): 7 s on 16 vCPUs (Intel Xeon).", "r²SCAN+SOC single point with band energies (10 atoms, 49 k-points, with a search for the band edges over many further k-points): 8 s on 16 vCPUs (Intel Xeon).", "Together these used 4.0 vCPU-minutes.", "Of these, the runs added for a study of the band edges with spin–orbit coupling (methods run: r²SCAN+SOC) used 2.1 vCPU-minutes.", "A calculation may also rest on runs that weren't added for it."]}}